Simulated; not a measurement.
{"formula": "PtGa2", "space_group": "Fm-3m", "property": "surface energy and work function", "of": {"face": "(1 0 0)", "termination": "half a plane of Ga, with Pt at 1.48 Å beneath it as cut"}, "method": {"name": "r²SCAN on a slab", "program": "dft", "known_error": "In our r²SCAN tests, work functions were 0.2 eV too low on average and up to 0.7 (37 faces of 16 crystals), and five elements' mean surface energies within 21% of measurement; compounds' are untested."}, "notes": ["The surface stress is rough: in our test on one face of a metal, it went from 0.8 to 1.9 N/m with the mesh and the thickness.", "The cut leaves half of one plane on each side, and a face that ends in a whole plane can have very different values.", "The cut breaks 34.1 Ga–Ga (2.97 Å) and 22.7 Pt–Ga (2.57 Å) bonds per nm², for the two new faces together.", "The slab is bare and stoichiometric. A learned potential (PET-OMat) chose its cut and starting positions, from which r²SCAN relaxed it. A reconstruction may have been missed, and no other thickness was tried.", "The values leave out spin–orbit coupling."], "structure": {"cell": {"a": 5.935}, "sites": [["Pt", "4a", 0, 0, 0], ["Ga", "8c", 0.25, 0.25, 0.25]], "relaxed_in": "r²SCAN", "starting_structure": "a measured one from the Crystallography Open Database", "slab": {"atoms": 30, "thickness_A": 14.8, "surface_cell": {"a": 4.2, "b": 8.39, "gamma": 90.0}}}, "values": {"surface_energy_J_per_m2": 1.36, "work_function_eV": 4.12, "tensile_surface_stress_averaged_over_directions_N_per_m": 0.3, "outer_atoms_move_out_from_slab_middle_A": {"Ga": -0.36}}, "ground_state": {"method": "r²SCAN", "program": "dft", "energy_above_hull_meV_per_atom": 0, "magnetic_order": "none"}, "notes_on_the_results": {"notes": ["Relaxing forms new Ga–Ga bonds of 2.69 Å in place of severed ones, and doubles the face's cell.", "Another cut of this face gives 1.41 J/m², as the mean of its two sides.", "Another cut of this face gives 1.49 J/m²."]}, "run_times": {"this_property": ["The learned potential PET-OMat, first guess at the structure, which DFT may not use (3 atoms): 11 s on 4 vCPUs (Intel Xeon).", "The learned potential PET-OMat, screening and relaxations of candidate slabs, 3 runs (at most 112 atoms): from 26 s (1 face) to 95 s (7 faces) on 16 vCPUs, summing to 2.5 min.", "r²SCAN relaxation in a fixed cell (15 atoms, 81 k-points, cell with vacuum, 5 steps): 14 s on 4 vCPUs (Intel Xeon 6975P-C).", "r²SCAN relaxation in a fixed cell, 5 runs (cell with vacuum): from 21 s (21 atoms, 63 k-points, 4 steps) to 85 s (42 atoms, 36 k-points, 6 steps) on 16 vCPUs (AMD EPYC), summing to 3.7 min.", "r²SCAN single point, 5 runs: from 12 s (15 atoms, 169 k-points, cell with vacuum) to 74 s (6 atoms, 2,002 k-points) on 4 vCPUs, summing to 3.4 min.", "r²SCAN single point, 6 runs: from 25 s (21 atoms, 130 k-points, cell with vacuum) to 64 s (42 atoms, 65 k-points, cell with vacuum) on 16 vCPUs (AMD EPYC), summing to 4.5 min.", "Together these used 3.1 vCPU-hours.", "These runs were for 6 cuts of its faces together."]}}